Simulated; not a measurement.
{"formula": "CsCeHgTe3", "space_group": "Cmcm", "property": "refractive index and optical absorption", "method": {"name": "r²SCAN+rVV10 by independent particles, moved to HSE06's gap, without excitons, local fields, phonons or spin–orbit coupling", "program": "dft", "known_error": "We have no test on magnets, and in our tests on 54 other crystals with direct gaps over 1.2 eV, it missed the refractive index measured below the gap by 3% on average."}, "notes": ["Spin–orbit coupling, which is left out, splits a partly filled f shell, and may change the gap and this spectrum markedly.", "The onsets share the error of HSE06's gap. We have no test on such magnets, and in our tests on 44 magnetic insulators of 3d metals HSE06 missed the measured gap by 0.7 eV on average.", "The remaining notes are on the crystal's structure and ground state.", "r²SCAN leaves the 4f electron of trivalent Ce at the Fermi level, which can make an insulator a metal. A partly filled 4f shell has several states in r²SCAN, and a calculation can end in one that is up to 0.1 eV per atom above the lowest.", "r²SCAN+rVV10 can choose the wrong magnetic order, or give one to a crystal that really has none."], "caution": "Some of these results are doubtful; see the notes after them.", "values": {"refractive_index_at_long_wavelengths": 2.51, "electronic_permittivity": 6.31, "refractive_index_at_589_nm": 2.75, "refractive_index_at_589_nm_by_polarisation": {"along a": 2.79, "along b": 2.6, "along c": 2.86}, "birefringence_at_long_wavelengths": 0.18, "birefringence_at_589_nm": 0.262, "abbe_number": null, "onset_of_direct_absorption_at_1_per_μm_eV": 2.58, "onset_above_band_gap_eV": 0.71, "onset_of_direct_absorption_at_10_per_μm_eV": 3.12, "direct_absorption_at_589_nm_per_μm": 0.3, "efficiency_of_an_ideal_solar_cell_0.5_μm_thick_by_direct_absorption_percent": 8.7}, "structure": {"cell": {"a": 4.612, "b": 16.615, "c": 12.019}, "sites": [["Cs", "4c", 0, 0.2516, 0.25], ["Ce", "4a", 0, 0, 0], ["Hg", "4c", 0, 0.543, 0.25], ["Te", "4c", 0, 0.9343, 0.25], ["Te", "8f", 0, 0.3702, 0.5502]], "relaxed_in": "r²SCAN+rVV10", "starting_structure": "a calculated one from the Open Quantum Materials Database"}, "ground_state": {"method": "r²SCAN+rVV10", "program": "dft", "energy_above_hull_meV_per_atom": 0, "magnetic_order": "antiferromagnetic"}, "notes_on_the_results": {"notes": ["Every transition is moved up by 1.03 eV, which makes the least direct gap 1.87 eV, as in HSE06. That is also its band gap.", "The transition across r²SCAN+rVV10's least direct gap is forbidden or nearly so: its Kane energy 2|p|²/m is under 0.01 eV. The first transition at that point whose mean Kane energy is 1 eV or more lies 0.65 eV higher.", "Direct absorption that is under 1 per μm, but can still matter in a thick piece, begins at the least direct gap of 1.87 eV.", "Some polarisation reaches 1 per μm at 2.52 eV, and at 2.72 eV all of them do, a spread of 0.20 eV. By axis, it is first reached at 2.52 eV along a, 2.72 eV along b and 2.68 eV along c.", "Up to 9 eV, the mean ε₂, smoothed by 0.1 eV, has peaks of 9.6 at 4.0 eV, 10 at 4.6 eV and 7.4 at 5.9 eV.", "Light of 589 nm lies above the direct gap, so the index there is the real part of a complex one, which we haven't tested and which can change fast with the wavelength. The mean index rises by 0.2693 from 656 to 486 nm, for an Abbe number of 6.5, which doesn't count, since the crystal absorbs at or near those wavelengths.", "Sunlight (AM1.5G) offers 17.9 mA/cm² above the band gap of 1.87 eV, of which a film 500 nm thick on a mirror, with no reflection at its front, absorbs 6.2. With only the radiative loss of a perfect absorber with that gap, a film's efficiency would be 8.7%. That is as uncertain as the absorption near the edge.", "The shift exceeds the gap that it corrects, so the strength of the absorption near the edge is uncertain. Where that absorption is strong, the index is uncertain too, even at long wavelengths. In a magnet one shift for all transitions is crude, and those within an ion's own shell, which colour many such crystals, are missing. If p, d or f levels of Hg and Te form a band edge, spin–orbit coupling mixes them, which can brighten a weak or forbidden transition, though not one that parity forbids, and can shrink the spread between polarisations. r²SCAN+rVV10 misplaces the f levels of Ce, so the transitions from or to them are unreliable.", "The remaining notes are on the crystal's structure and ground state.", "Beside the open 4f shell of trivalent Ce, the gap in r²SCAN+rVV10 usually opens at the 4f levels, and one of this size was typically a third of HSE06's in our tests."]}, "run_times": {"this_property": ["HSE06 single point with band energies (24 atoms, 6 k-points, bands at 7 k-points, spin-polarised): 24 min on 32 vCPUs (Intel Xeon).", "r²SCAN+rVV10 single point with independent-particle optics, 2 runs (24 atoms, 48 k-points, spin-polarised): 5.3 min (1 k-point for the optics, 90 empty bands) and 92 min (202 empty bands, k·p interpolation between the k-points) on 16 vCPUs (Intel Xeon).", "Together these used 39 vCPU-hours."]}}